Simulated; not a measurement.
{"formula": "La3Al2Si4", "space_group": "C2/m", "property": "plasma frequency and Fermi velocity", "method": {"name": "r²SCAN", "program": "The DFT code and BoltzTraP2 26.3.1", "known_error": "In our tests on 28 metals, its plasma frequencies missed the measured ones by 13% in the median and were mostly too high, most of all in the magnets Fe and FeSn, at 1.7 and 2.6 times the measured."}, "notes": ["BoltzTraP2 interpolated the bands from 2308 irreducible k-points. The sums over the Fermi surface are at 300 K, without spin–orbit coupling. The plasma frequency is Drude's, unscreened. All electrons are taken to have one mean free path λ, which isn't calculated. Correlations that make electrons heavier are left out."], "structure": {"cell": {"a": 11.457, "b": 4.219, "c": 8.487, "beta": 97.67}, "sites": [["La", "2a", 0, 0, 0], ["La", "4i", 0.3341, 0, 0.3302], ["Al", "4i", 0.3882, 0, 0.7233], ["Si", "4i", 0.0576, 0, 0.3927], ["Si", "4i", 0.2776, 0, 0.9501]], "relaxed_in": "r²SCAN", "starting_structure": "a calculated one from the Alexandria database"}, "values": {"plasma_frequency_eV": 3.86, "rms_fermi_velocity_1e5_m_per_s": 4.99, "resistivity_times_mean_free_path_1e-16_ohm_m2": 18.0, "lowest_plasma_frequency_eV": 3.21, "highest_plasma_frequency_eV": 4.34, "resistivity_times_mean_free_path_along_best_axis_1e-16_ohm_m2": 14.7, "resistivity_times_mean_free_path_along_worst_axis_1e-16_ohm_m2": 23.8}, "ground_state": {"method": "r²SCAN", "program": "dft", "energy_above_hull_meV_per_atom": 35, "magnetic_order": "none"}, "notes_on_the_results": {"notes": ["The plasma frequency is 4.34 eV along b, 3.95 at 7° from [10−1] and 3.21 at 10° from [101], with a root mean square of 3.86. On their own k-mesh, these sums have 0.52 states per eV and atom at the Fermi level.", "The resistivity times λ is 14.7 × 10⁻¹⁶ Ω m² along b, 17.5 along [10−1] and 23.8 at 17° from [101], with a harmonic mean of 18.0."]}, "run_times": {"this_property": ["r²SCAN single point with band energies, 7 runs (9 atoms, 240 k-points): from 9 s (bands at 112 k-points) to 41 s (bands at 2,308 k-points) on 16 vCPUs (AMD EPYC), summing to 2.2 min.", "BoltzTraP2, band interpolation and Boltzmann transport, 4 runs (9 atoms, 6 bands): from 4 s (112 irreducible k-points) to 33 s (2,308 irreducible k-points) on 4 vCPUs (AMD EPYC), summing to 49 s.", "Together these used 38 vCPU-minutes."]}}